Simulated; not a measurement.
{"formula": "Sc4CoGa", "space_group": "C2/c", "property": "orbital make-up of the electronic states", "method": {"name": "r²SCAN, with Löwdin's projections of the states", "program": "our DFT code", "known_error": "In our tests on 61 crystals, our DFT code and VASP agreed within 0.05 eV on a centre and 1 point on a share nine times in ten, but another choice of orbitals often changes a share by 10 to 60% of itself, and typically moves a centre by 0.1 eV, or by 0.3 for an early metal's d and 0.7 for a metal's p."}, "notes": ["Our DFT code projects the states on free atoms' orbitals, made orthogonal by Löwdin's method, and our own script averages over energy, so counts and shares are approximate.", "A shell's centre is the mean energy of the middle 80% of its filled states, over all its element's atoms, and its marks are the means around their 10% and 90% points. Its count includes its share of the bonds, so a formally empty shell has one too.", "Energies are from the Fermi level, and states are counted down to −12 eV, or −17 for Sc 3d, Ga 4s and Ga 4p. A shell may have gaps between its marks, so its centre is a mean and needn't be a level. Weight in a distant band can pull a mark far out, and the centre too.", "Densities of states are of both spins, and are converged to about 5%, except beside narrow peaks and in dips. Those at the Fermi level are averaged over about 0.1 eV, so beside a steep edge they take in its tail.", "The rest of the states lies in shells that aren't named, such as most elements' outer s, or in no orbital, as between the atoms. Most metals' empty p shells aren't projected on, so their neighbours' counts and shares take in part of that weight.", "The d shell of Sc is wide enough to take in part of the neighbours' states, so its weight in the filled states and at the Fermi level can be too high.", "The remaining notes are on the crystal's structure and ground state.", "r²SCAN puts the magnetic metals Cr, Fe and Co too low in energy beside many of their compounds, so one that has been made can seem unstable, most of all where that element is among its competing phases.", "r²SCAN can give a metal moments that are too large, or that the real one lacks, and can choose the wrong order."], "values": {"filled_shells": {"Sc 3d": {"electrons_per_atom": 1.8, "centre_eV": -1.38, "lower_mark_eV": -3.4, "upper_mark_eV": -0.2}, "Co 3d": {"electrons_per_atom": 7.9, "centre_eV": -1.92, "lower_mark_eV": -2.6, "upper_mark_eV": -1.0}, "Ga 4s": {"electrons_per_atom": 1.3, "centre_eV": -6.29, "lower_mark_eV": -7.1, "upper_mark_eV": -3.6}, "Ga 4p": {"electrons_per_atom": 2.9, "centre_eV": -1.76, "lower_mark_eV": -3.4, "upper_mark_eV": -0.5}}, "states_at_the_fermi_level_per_eV_per_atom": 0.68, "mean_states_per_eV_per_atom_in_ranges_from_the_fermi_level": {"−1.5 to 0 eV": 0.96, "−0.3 to 0 eV": 0.87, "0 to 0.3 eV": 0.7, "0 to 1.5 eV": 1.13}, "shares_at_the_fermi_level_percent": {"Sc 3d": 67, "Ga 4p": 10, "Co 3d": 6, "the rest": 17}, "states_at_the_fermi_level_per_eV_per_atom_of_its_element": {"Sc 3d": 0.68, "Co 3d": 0.25, "Ga 4s": 0.018, "Ga 4p": 0.4}}, "structure": {"cell": {"a": 8.123, "b": 12.229, "c": 5.476, "beta": 114.76}, "sites": [["Sc", "8f", 0.1145, 0.1721, 0.0716], ["Sc", "8f", 0.2145, 0.4314, 0.3288], ["Co", "4e", 0, 0.0006, 0.25], ["Ga", "4e", 0, 0.6308, 0.25]], "relaxed_in": "r²SCAN", "starting_structure": "a guess, made by putting other elements into a known structure and scaling its cell"}, "ground_state": {"method": "r²SCAN", "program": "our DFT code", "energy_above_hull_meV_per_atom": 84, "magnetic_order": "ferrimagnetic"}, "notes_on_the_results": {"notes": ["Within 1.5 eV of the Fermi level the density of states, per eV and atom and averaged over about 0.1 eV, is highest (1.49) at +1.10 eV. Within 1.5 eV of the Fermi level it is lowest (0.67) at +0.05 eV."]}, "run_times": {"this_property": ["Our DFT code, r²SCAN single point with density of states (12 atoms, 252 k-points, 1,573-point k-mesh for the density of states, spin-polarised): 2.5 min on 16 vCPUs (AMD EPYC)."]}}